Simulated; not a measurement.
{"property": "adsorption energy", "adsorbate": "benzaldehyde", "adsorbate_name": "benzaldehyde", "adsorbate_formula": "C7H6O", "surface": "amorphous SiO₂ with 4.1 OH per nm²", "series": ["Adsorption of aldehydes and ketones on amorphous SiO₂ with 4.1 OH per nm², changing the groups on the carbonyl", "Adsorption of substituted benzenes on amorphous SiO₂ with 4.1 OH per nm², changing the substituent", "Adsorption of benzaldehyde on hydroxylated amorphous oxides, changing the oxide", "Adsorption of benzaldehyde on the metals, nitrides and oxides that meet in selective deposition, changing the surface", "Adsorption of benzaldehyde on amorphous SiO₂, changing how the surface is ended"], "definition": "The energy of the slab with one adsorbate, less those of the relaxed clean slab and the free adsorbate, so that a negative one means binding. It has no zero-point, thermal or spin–orbit term.", "method": "Plane-wave PAW DFT, with a dipole correction and Gaussian smearing of 0.01 eV, extrapolated to none. r²SCAN+rVV10 relaxed the slabs at a cutoff of 570 eV with the Γ point. rev-vdW-DF2, RPBE-D3, HSE06-D3 and ωB97M-V are self-consistent single points on those structures, at 510 eV (570 for ωB97M-V). D3 is the dftd3 library's, with zero damping for RPBE and Becke–Johnson damping for HSE06. The free adsorbate is in a box, at Γ, relaxed from a conformer that the learned potential OrbMol chose. The DFT code's cutoffs are the middle of a smooth edge, and its single points have its search for lower electronic states. The slab's runs have no spin, and that with the adsorbate was tested for a magnetic state.", "slab": "The slab was cut from a glass that the learned potential PET-MAD-S 1.6 quenched from the melt, and that r²SCAN+rVV10 relaxed to zero stress. Its lower part is held, and the cut bonds there are capped with H or OH. That potential chose which silanols to condense, and annealed the top, and r²SCAN+rVV10 then chose among several forms. Its cell has 60 O, 29 Si and 12 H, and one adsorbate on one side, which is 0.69 per nm².", "search": "The learned potential PET-MAD with D3 and another learned potential proposed poses from 240 starts and 54 further moves. DFT took a few steps in 13 trials, and went on to relax 5. The search was for the whole molecule, and didn't look for its reactions, whose products may lie much lower. Starts were put in contact, so a barrier may lie between the gas and a structure here.", "known_errors": "Against 14 measured energies of small molecules on hydroxylated silica, r²SCAN+rVV10 failed our check. It missed them by 0.51 eV on average (95% of their mean), mostly binding too strongly, and changes between like cases by 0.30 eV (326%). The other methods' errors in the energies were 83% in rev-vdW-DF2, 78% in RPBE-D3, 101% in HSE06-D3 and 93% in ωB97M-V. All but one of those cases set a powder against the best site of a small patch of glass, which has deep hollows and strained Si. They leave out additions across a Si–O bond, by a rule made after the first results. On quartz, the one crystal, r²SCAN+rVV10's error was 5%. In 76 adsorptions of molecules on silicon and, less often, its oxide and nitride, mostly weak ones, the mean differences from our values corrected to CCSD(T) were 8% (0.05 eV) for r²SCAN+rVV10, 10% for rev-vdW-DF2, 12% for ωB97M-V, 15% for RPBE-D3 and 17% for HSE06-D3. In 70 random cases, two searches that were at least as thorough as this one differed by over 0.05 eV in five (by up to 1.2 eV, or about 50%), and in a sixth only one of them found a minimum with the molecule whole. So a lower structure is missed in a few per cent or more. In 25 cases, 1.3 to 2 times the area moved the energy by 0.02 eV on average (1%), and 0.19 at most. In 27 cases on nine crystalline faces, a slab half as thick again moved it by 0.01 eV on average (1%) and 0.08 at most, but on rutile TiO₂(110) the thickness moved it by up to 0.3 eV (12%). ", "notes": ["This is one patch of 1.5 nm² of one glass, whose sites differ from each other and from other patches'. It has strained small rings, and hollows about 5 Å deep.", "The energies here count from a higher, metastable form."], "adsorption_energy_eV": {"r²SCAN+rVV10": -1.34, "rev-vdW-DF2": -1.26, "RPBE-D3": -1.23, "HSE06-D3": -1.42, "ωB97M-V": -1.32}, "agreement": "The 5 functionals agree on the sign. They span 0.19 eV, or 14% of r²SCAN+rVV10's value.", "lower_product_from_another_start": {"about": "So in r²SCAN+rVV10 the whole adsorbate is at best metastable. The barrier to this wasn't calculated and may be high, and other products may lie lower.", "binding": "Its O is bonded to 1 Si of the surface; 1 of its C is bonded to 1 O of the surface. It has gone into one of the slab's bonds. Within the slab 1 Si–O bond opened.", "energy_from_the_same_zero_eV": {"r²SCAN+rVV10": -1.4, "rev-vdW-DF2": -1.23, "RPBE-D3": -1.05, "HSE06-D3": -1.49, "ωB97M-V": -1.48}}, "log10_of_the_desorption_rate_per_s": {"about": "Only an estimate, which takes the binding energy for the barrier. Its prefactor of 1e16 per second is assumed, and could be off by two or three powers of ten. Each 0.1 eV of error in the energy is about another, and r²SCAN+rVV10 mostly binds too strongly, so the true rate is probably higher, and may lie outside the range. A reaction may come first.", "150 °C": {"r²SCAN+rVV10": 0, "range_over_the_functionals": [-1, 1]}, "300 °C": {"r²SCAN+rVV10": 4, "range_over_the_functionals": [4, 5]}}, "in_r²SCAN+rVV10": {"geometry": {"about": "A bond here is a distance within 0.4 Å of the sum of two covalent radii, or 0.3 Å with H.", "binding": "No atom of it is within bonding distance of the surface. It accepts 2 hydrogen bonds.", "hydrogen_bonds_ang": [{"surface O–H···O": 1.7}, {"surface O–H···O": 1.75}], "height_of_its_lowest_C_over_the_outermost_O_ang": -1.07, "its_most_changed_bonds_free_and_adsorbed_ang": {"C–C": [[1.473, 1.445], [1.397, 1.403], [1.395, 1.401], [1.387, 1.384]], "C–O": [[1.209, 1.234]]}, "largest_move_in_the_slab_but_for_H_ang": {"O": 0.19}, "shortest_distance_to_its_periodic_images_ang": 7.4}, "parts_of_the_energy_eV": {"straining_the_slab": 0.24, "straining_the_adsorbate": 0.06, "joining_the_two_in_those_shapes": -1.64}, "rVV10's_term_within_the_whole_eV": -0.47, "bader_charges_e": {"net_on_the_adsorbate's_atoms": 0.08, "at_its_closest_bonds_before_and_after": {"surface H (which had bonds to 1 O)": [0.62, 0.66], "adsorbate O (which had bonds to 1 C)": [-1.16, -1.2]}}, "dipole_of_the_free_adsorbate_debye": 3.53, "shift_of_the_vacuum_level_on_adsorption_eV": 0.1, "structure": {"about": "In Å, from the slab's nearest atom, with z along the outward normal.", "cell_ang": [[12.048, 0.0, 0.0], [-0.184, 12.041, 0.0], [0.0, 0.0, 32.0]], "adsorbate": ["O 0.91 -1.43 0.06", "C 2.09 -1.45 -0.32", "C 3.00 -0.33 -0.19", "C 2.68 0.77 0.63", "C 3.55 1.83 0.70", "C 4.73 1.82 -0.04", "C 5.05 0.73 -0.85", "C 4.20 -0.35 -0.91", "H 2.48 -2.35 -0.81", "H 1.76 0.76 1.20", "H 3.32 2.68 1.34", "H 5.41 2.66 0.01", "H 5.96 0.73 -1.43", "H 4.44 -1.21 -1.52"], "nearest_atoms_of_the_slab": ["H 0.00 0.00 0.00", "H 0.01 -2.93 -0.04", "O 7.56 2.96 -0.67", "H 7.53 3.91 -0.91", "O -0.63 0.75 -0.09", "O -0.40 -3.80 -0.24", "O 8.30 1.48 -2.80", "H 7.91 -0.83 0.05", "O 8.69 0.63 -0.32", "Si 8.64 1.95 -1.27", "O 2.30 -2.69 -3.76", "O 7.49 -1.81 -2.49", "O 0.55 3.13 -0.55", "O 2.07 -0.04 -3.36", "O 2.33 2.59 -2.31", "O 2.66 4.90 -1.11", "O 3.31 -5.01 -2.72", "O 6.59 -3.82 -1.05", "O 7.67 -1.77 0.16", "Si -0.47 1.98 -1.12", "O 6.76 3.39 -3.51", "O -0.97 -2.75 -2.59", "Si 2.36 -4.33 -3.85", "O 4.94 6.10 -1.06", "Si 1.54 3.85 -1.62", "Si 7.76 -2.71 -1.12", "Si -1.37 -3.89 -1.51", "O 4.48 2.43 -4.41"]}}, "orbital_levels_from_the_vacuum_eV": {"about": "A thin slab's edges differ from a thick crystal's, and may be those of either face. An empty level within 1.2 eV of the vacuum is left out.", "r²SCAN+rVV10": {"clean_slab_over_the_whole_zone": {"highest_filled": -8.15, "lowest_empty": -1.94}, "free_adsorbate": {"highest_filled": -6.21, "lowest_empty": -2.72}, "with_the_adsorbate_on_the_mesh": {"highest_filled": -7.47, "lowest_empty": -3.81, "shares_of_those_on_the_adsorbate": [0.96, 0.97]}}, "HSE06": {"clean_slab_over_the_whole_zone": {"highest_filled": -9.09, "lowest_empty": -1.75}, "free_adsorbate": {"highest_filled": -7.16, "lowest_empty": -2.35}, "with_the_adsorbate_on_the_mesh": {"highest_filled": -7.87, "lowest_empty": -3.4, "shares_of_those_on_the_adsorbate": [0.97, 0.96]}}}, "runs_below": "They are those on the slab with its adsorbate, and any that ran out of memory. The references' had like inputs, and are left out with their warnings. The first steps were stopped after six on purpose, which the DFT code can call a failure.", "run_times": ["relaxations with a learned potential, and not DFT (115 atoms): 57 s on one shared H100.", "search for poses with the learned potential PET-MAD-S 1.6.0 and D3 (115 atoms): 1,560 s on 16 vCPUs (AMD EPYC).", "r²SCAN+rVV10 first steps from several poses in the DFT code, 4 runs (115 atoms): 111 to 392 s each on 8 vCPUs (AMD EPYC, Intel Xeon).", "r²SCAN+rVV10 relaxation, 5 runs (115 atoms): 116 to 229 s each on 8 vCPUs (AMD EPYC).", "r²SCAN+rVV10 single point, 3 runs (115 atoms): 176 to 212 s each on 8 vCPUs (AMD EPYC).", "rev-vdW-DF2 and RPBE single points, 2 runs (115 atoms): 28 to 29 s each on 8 vCPUs (AMD EPYC).", "HSE06 single point, 2 runs (115 atoms): 13 to 14 s each on one H200.", "ωB97M-V single point (115 atoms): 28 s on one H200.", "ωB97M-V single point (115 atoms): 20 s on one H100."]}